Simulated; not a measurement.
{"series": "Core levels of the products of the adsorption of Ru(C6H6)(chd) on metals with adsorbed O", "what_changes": "the metal, with its usual cover of O", "about": "These values are gathered from the members' own records, and the series may have further members that aren't given here. A pair of members is compared in the methods that have both. The methods disagree on it if two put it in opposite orders, each by more than any stated margin, and it's otherwise too close to tell if one is within that margin. Signs are counted likewise. A percentage is null where the mean size is within the margin. Agreement between methods doesn't show that they're right.", "quantities": [{"quantity": "Ru 3d5/2 binding energy from the Fermi level, in eV", "methods_and_checks": ["Plane-wave PAW DFT in VASP 6.6.1, as the difference of total energies with and without a core hole, corrected on a surface for the hole's periodic images. Each functional takes the same structure, which r²SCAN+rVV10 in our DFT code relaxed, mostly from a learned potential's proposal. Each element's binding energies are tied to one measured line, so the functionals' agreement on their size shows little, and it's their changes between members that test them. The runs have a frozen core, and on our test molecules r²SCAN's 2p shifts of Al, Si, P and S were on average 6 to 7% larger than all-electron PySCF's, by up to 0.6 eV, and some metals' were off by as large a share or more. A small shift whose initial- and final-state parts nearly cancel can be off by a larger one. A member with unlike atoms of an element gives the sort that its note names. Unless the quantity names an element, that atom can be of another element from one member to the next, as the one that binds comes first. Outside metals each face has its own zero, its vacuum level, so a change of binding energy between faces includes that of their potentials, and spectra wouldn't show it as it stands. Members can differ in their site and coverage, and their own records have the known errors."], "members": [{"member": "Mo(110), with half a layer of O in threefold hollows (2×1)", "note": "3d5/2 of Ru in C6H8Ru, bonded to 4 C, and to O and 3 Mo of the surface; its sort is unchecked against measurements", "r²SCAN": 279.61, "RPBE": 279.62, "PBEsol": 279.6}, {"member": "Ru(0001), with a quarter layer of O in hcp hollows (2×2)", "note": "3d5/2 of Ru in C6H8Ru, bonded to 4 C, and to O and 3 Ru of the surface; its sort is unchecked against measurements", "r²SCAN": 279.64, "RPBE": 279.65, "PBEsol": 279.64}], "agreement": {"margin": 0.1, "all methods": {"on_each_member's_sign": {"agree": 2, "disagree": 0}, "on_each_pair's_order": {"agree": 0, "disagree": 0, "too_close_to_tell": 1}}, "RPBE against r²SCAN": {"on_each_member's_sign": {"agree": 2, "disagree": 0}, "on_each_pair's_order": {"agree": 0, "disagree": 0, "too_close_to_tell": 1}, "mean_difference": 0.01, "mean_absolute_difference_as_percent_of_the_mean_size": 0.0, "mean_absolute_difference_in_changes_between_members_as_percent_of_their_mean_size": null}, "PBEsol against r²SCAN": {"on_each_member's_sign": {"agree": 2, "disagree": 0}, "on_each_pair's_order": {"agree": 0, "disagree": 0, "too_close_to_tell": 1}, "mean_difference": -0.005, "mean_absolute_difference_as_percent_of_the_mean_size": 0.0, "mean_absolute_difference_in_changes_between_members_as_percent_of_their_mean_size": null}}}, {"quantity": "shift from free Ru(C6H6)(chd)'s Ru bonded to 10 C, in eV", "methods_and_checks": ["Plane-wave PAW DFT in VASP 6.6.1, as the difference of total energies with and without a core hole, corrected on a surface for the hole's periodic images. Each functional takes the same structure, which r²SCAN+rVV10 in our DFT code relaxed, mostly from a learned potential's proposal. Each element's binding energies are tied to one measured line, so the functionals' agreement on their size shows little, and it's their changes between members that test them. The runs have a frozen core, and on our test molecules r²SCAN's 2p shifts of Al, Si, P and S were on average 6 to 7% larger than all-electron PySCF's, by up to 0.6 eV, and some metals' were off by as large a share or more. A small shift whose initial- and final-state parts nearly cancel can be off by a larger one. A member with unlike atoms of an element gives the sort that its note names. Unless the quantity names an element, that atom can be of another element from one member to the next, as the one that binds comes first. Outside metals each face has its own zero, its vacuum level, so a change of binding energy between faces includes that of their potentials, and spectra wouldn't show it as it stands. Members can differ in their site and coverage, and their own records have the known errors."], "members": [{"member": "Mo(110), with half a layer of O in threefold hollows (2×1)", "note": "3d5/2 of Ru in C6H8Ru, bonded to 4 C, and to O and 3 Mo of the surface; counted from free Ru(C6H6)(chd)'s Ru bonded to 10 C; its sort is unchecked against measurements", "r²SCAN": -0.64, "RPBE": -0.77, "PBEsol": -0.58}, {"member": "Ru(0001), with a quarter layer of O in hcp hollows (2×2)", "note": "3d5/2 of Ru in C6H8Ru, bonded to 4 C, and to O and 3 Ru of the surface; counted from free Ru(C6H6)(chd)'s Ru bonded to 10 C; its sort is unchecked against measurements", "r²SCAN": -0.5, "RPBE": -0.62, "PBEsol": -0.4}], "agreement": {"margin": 0.1, "all methods": {"on_each_member's_sign": {"agree": 2, "disagree": 0}, "on_each_pair's_order": {"agree": 1, "disagree": 0}}, "RPBE against r²SCAN": {"on_each_member's_sign": {"agree": 2, "disagree": 0}, "on_each_pair's_order": {"agree": 1, "disagree": 0}, "mean_difference": -0.125, "mean_absolute_difference_as_percent_of_the_mean_size": 21.9, "mean_absolute_difference_in_changes_between_members_as_percent_of_their_mean_size": 7.1}, "PBEsol against r²SCAN": {"on_each_member's_sign": {"agree": 2, "disagree": 0}, "on_each_pair's_order": {"agree": 1, "disagree": 0}, "mean_difference": 0.08, "mean_absolute_difference_as_percent_of_the_mean_size": 14.0, "mean_absolute_difference_in_changes_between_members_as_percent_of_their_mean_size": 28.6}}}, {"quantity": "C 1s binding energy from the Fermi level, in eV", "methods_and_checks": ["Plane-wave PAW DFT in VASP 6.6.1, as the difference of total energies with and without a core hole, corrected on a surface for the hole's periodic images. Each functional takes the same structure, which r²SCAN+rVV10 in our DFT code relaxed, mostly from a learned potential's proposal. Each element's binding energies are tied to one measured line, so the functionals' agreement on their size shows little, and it's their changes between members that test them. The runs have a frozen core, and on our test molecules r²SCAN's 2p shifts of Al, Si, P and S were on average 6 to 7% larger than all-electron PySCF's, by up to 0.6 eV, and some metals' were off by as large a share or more. A small shift whose initial- and final-state parts nearly cancel can be off by a larger one. A member with unlike atoms of an element gives the sort that its note names. Unless the quantity names an element, that atom can be of another element from one member to the next, as the one that binds comes first. Outside metals each face has its own zero, its vacuum level, so a change of binding energy between faces includes that of their potentials, and spectra wouldn't show it as it stands. Members can differ in their site and coverage, and their own records have the known errors."], "members": [{"member": "Mo(110), with half a layer of O in threefold hollows (2×1)", "note": "1s of C in C6H8Ru, bonded to H, 2 C and Ru; its sort is unchecked against measurements", "r²SCAN": 284.26, "RPBE": 284.29, "PBEsol": 284.37}, {"member": "Ru(0001), with a quarter layer of O in hcp hollows (2×2)", "note": "1s of C in C6H8Ru, bonded to H, 2 C and Ru; its sort is unchecked against measurements", "r²SCAN": 283.98, "RPBE": 284.03, "PBEsol": 284.11}], "agreement": {"margin": 0.1, "all methods": {"on_each_member's_sign": {"agree": 2, "disagree": 0}, "on_each_pair's_order": {"agree": 1, "disagree": 0}}, "RPBE against r²SCAN": {"on_each_member's_sign": {"agree": 2, "disagree": 0}, "on_each_pair's_order": {"agree": 1, "disagree": 0}, "mean_difference": 0.04, "mean_absolute_difference_as_percent_of_the_mean_size": 0.0, "mean_absolute_difference_in_changes_between_members_as_percent_of_their_mean_size": 7.1}, "PBEsol against r²SCAN": {"on_each_member's_sign": {"agree": 2, "disagree": 0}, "on_each_pair's_order": {"agree": 1, "disagree": 0}, "mean_difference": 0.12, "mean_absolute_difference_as_percent_of_the_mean_size": 0.0, "mean_absolute_difference_in_changes_between_members_as_percent_of_their_mean_size": 7.1}}}, {"quantity": "shift from free Ru(C6H6)(chd)'s C bonded to H, 2 C and Ru, in eV", "methods_and_checks": ["Plane-wave PAW DFT in VASP 6.6.1, as the difference of total energies with and without a core hole, corrected on a surface for the hole's periodic images. Each functional takes the same structure, which r²SCAN+rVV10 in our DFT code relaxed, mostly from a learned potential's proposal. Each element's binding energies are tied to one measured line, so the functionals' agreement on their size shows little, and it's their changes between members that test them. The runs have a frozen core, and on our test molecules r²SCAN's 2p shifts of Al, Si, P and S were on average 6 to 7% larger than all-electron PySCF's, by up to 0.6 eV, and some metals' were off by as large a share or more. A small shift whose initial- and final-state parts nearly cancel can be off by a larger one. A member with unlike atoms of an element gives the sort that its note names. Unless the quantity names an element, that atom can be of another element from one member to the next, as the one that binds comes first. Outside metals each face has its own zero, its vacuum level, so a change of binding energy between faces includes that of their potentials, and spectra wouldn't show it as it stands. Members can differ in their site and coverage, and their own records have the known errors."], "members": [{"member": "Mo(110), with half a layer of O in threefold hollows (2×1)", "note": "1s of C in C6H8Ru, bonded to H, 2 C and Ru; counted from free Ru(C6H6)(chd)'s C bonded to H, 2 C and Ru (the mean of 2 such atoms, at 289.70 eV in r²SCAN); its sort is unchecked against measurements. Of its like atoms that share a line, only the one with the hole gives the shift. They differ in the gas, so a step to another member can include a change of atom.", "r²SCAN": -0.34, "RPBE": -0.47, "PBEsol": -0.33}, {"member": "Ru(0001), with a quarter layer of O in hcp hollows (2×2)", "note": "1s of C in C6H8Ru, bonded to H, 2 C and Ru; counted from free Ru(C6H6)(chd)'s C bonded to H, 2 C and Ru (the mean of 2 such atoms, at 289.13 eV in r²SCAN); its sort is unchecked against measurements. Of its like atoms that share a line, only the one with the hole gives the shift. They differ in the gas, so a step to another member can include a change of atom.", "r²SCAN": 0.06, "RPBE": -0.08, "PBEsol": 0.06}], "agreement": {"margin": 0.1, "all methods": {"on_each_member's_sign": {"agree": 1, "disagree": 0, "too_close_to_tell": 1}, "on_each_pair's_order": {"agree": 1, "disagree": 0}}, "RPBE against r²SCAN": {"on_each_member's_sign": {"agree": 1, "disagree": 0, "too_close_to_tell": 1}, "on_each_pair's_order": {"agree": 1, "disagree": 0}, "mean_difference": -0.135, "mean_absolute_difference_as_percent_of_the_mean_size": 67.5, "mean_absolute_difference_in_changes_between_members_as_percent_of_their_mean_size": 2.5}, "PBEsol against r²SCAN": {"on_each_member's_sign": {"agree": 1, "disagree": 0, "too_close_to_tell": 1}, "on_each_pair's_order": {"agree": 1, "disagree": 0}, "mean_difference": 0.005, "mean_absolute_difference_as_percent_of_the_mean_size": 2.5, "mean_absolute_difference_in_changes_between_members_as_percent_of_their_mean_size": 2.5}}}, {"quantity": "shift from free Ru(C6H6)(chd)'s C bonded to 2 H and 2 C, in eV", "methods_and_checks": ["Plane-wave PAW DFT in VASP 6.6.1, as the difference of total energies with and without a core hole, corrected on a surface for the hole's periodic images. Each functional takes the same structure, which r²SCAN+rVV10 in our DFT code relaxed, mostly from a learned potential's proposal. Each element's binding energies are tied to one measured line, so the functionals' agreement on their size shows little, and it's their changes between members that test them. The runs have a frozen core, and on our test molecules r²SCAN's 2p shifts of Al, Si, P and S were on average 6 to 7% larger than all-electron PySCF's, by up to 0.6 eV, and some metals' were off by as large a share or more. A small shift whose initial- and final-state parts nearly cancel can be off by a larger one. A member with unlike atoms of an element gives the sort that its note names. Unless the quantity names an element, that atom can be of another element from one member to the next, as the one that binds comes first. Outside metals each face has its own zero, its vacuum level, so a change of binding energy between faces includes that of their potentials, and spectra wouldn't show it as it stands. Members can differ in their site and coverage, and their own records have the known errors."], "members": [{"member": "Mo(110), with half a layer of O in threefold hollows (2×1)", "note": "1s of C in C6H8Ru, bonded to 2 H and 2 C; counted from free Ru(C6H6)(chd)'s C bonded to 2 H and 2 C; its sort is unchecked against measurements", "r²SCAN": 0.14, "RPBE": 0.0, "PBEsol": 0.12}, {"member": "Ru(0001), with a quarter layer of O in hcp hollows (2×2)", "note": "1s of C in C6H8Ru, bonded to 2 H and 2 C; counted from free Ru(C6H6)(chd)'s C bonded to 2 H and 2 C; its sort is unchecked against measurements", "r²SCAN": 0.35, "RPBE": 0.22, "PBEsol": 0.35}], "agreement": {"margin": 0.1, "all methods": {"on_each_member's_sign": {"agree": 1, "disagree": 0, "too_close_to_tell": 1}, "on_each_pair's_order": {"agree": 1, "disagree": 0}}, "RPBE against r²SCAN": {"on_each_member's_sign": {"agree": 1, "disagree": 0, "too_close_to_tell": 1}, "on_each_pair's_order": {"agree": 1, "disagree": 0}, "mean_difference": -0.135, "mean_absolute_difference_as_percent_of_the_mean_size": 55.1, "mean_absolute_difference_in_changes_between_members_as_percent_of_their_mean_size": 4.8}, "PBEsol against r²SCAN": {"on_each_member's_sign": {"agree": 2, "disagree": 0}, "on_each_pair's_order": {"agree": 1, "disagree": 0}, "mean_difference": -0.01, "mean_absolute_difference_as_percent_of_the_mean_size": 4.1, "mean_absolute_difference_in_changes_between_members_as_percent_of_their_mean_size": 9.5}}}, {"quantity": "shift from the substrate's own line, of a surface atom that the species has changed, in eV", "methods_and_checks": ["Plane-wave PAW DFT in VASP 6.6.1, as the difference of total energies with and without a core hole, corrected on a surface for the hole's periodic images. Each functional takes the same structure, which r²SCAN+rVV10 in our DFT code relaxed, mostly from a learned potential's proposal. Each element's binding energies are tied to one measured line, so the functionals' agreement on their size shows little, and it's their changes between members that test them. The runs have a frozen core, and on our test molecules r²SCAN's 2p shifts of Al, Si, P and S were on average 6 to 7% larger than all-electron PySCF's, by up to 0.6 eV, and some metals' were off by as large a share or more. A small shift whose initial- and final-state parts nearly cancel can be off by a larger one. A member with unlike atoms of an element gives the sort that its note names. Unless the quantity names an element, that atom can be of another element from one member to the next, as the one that binds comes first. Outside metals each face has its own zero, its vacuum level, so a change of binding energy between faces includes that of their potentials, and spectra wouldn't show it as it stands. Members can differ in their site and coverage, and their own records have the known errors."], "members": [{"member": "Mo(110), with half a layer of O in threefold hollows (2×1)", "note": "3d5/2 of surface Mo bonded to O and 10 Mo, and to Ru of the species; its sort is unchecked against measurements", "r²SCAN": 0.2, "RPBE": 0.15, "PBEsol": 0.15}, {"member": "Ru(0001), with a quarter layer of O in hcp hollows (2×2)", "note": "3d5/2 of surface Ru bonded to 9 Ru, and to Ru of the species; its sort is unchecked against measurements", "r²SCAN": -0.3, "RPBE": -0.28, "PBEsol": -0.26}], "agreement": {"margin": 0.1, "all methods": {"on_each_member's_sign": {"agree": 2, "disagree": 0}, "on_each_pair's_order": {"agree": 1, "disagree": 0}}, "RPBE against r²SCAN": {"on_each_member's_sign": {"agree": 2, "disagree": 0}, "on_each_pair's_order": {"agree": 1, "disagree": 0}, "mean_difference": -0.015, "mean_absolute_difference_as_percent_of_the_mean_size": 14.0, "mean_absolute_difference_in_changes_between_members_as_percent_of_their_mean_size": 14.0}, "PBEsol against r²SCAN": {"on_each_member's_sign": {"agree": 2, "disagree": 0}, "on_each_pair's_order": {"agree": 1, "disagree": 0}, "mean_difference": -0.005, "mean_absolute_difference_as_percent_of_the_mean_size": 18.0, "mean_absolute_difference_in_changes_between_members_as_percent_of_their_mean_size": 18.0}}}]}